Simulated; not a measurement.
{"material": "amorphous Si₆₄C₃₆ at 2.618 g/cm³", "nominal_atomic_percent": {"C": 36.0, "Si": 64.0}, "how_its_cells_were_made": "Learned potentials (NEPs) cooled 6 melts of about 100 atoms (starting temperature 3400 to 3800 K) at 7.7 to 130 K/ps, at the stated density. Of several coolings of each, the amorphous one of lowest energy was annealed by the learned potential PET-MAD. The amorphous ones were 2 from NEP89 and 4 from the NEP fitted to PBEsol. VASP, in r²SCAN+rVV10 without spin, then relaxed each glass's atoms at 0 K. Springs hindered gas molecules from forming while it was hot. The density is an input. So fast a quench leaves far more dangling bonds than a real film has, and the composition may really crystallise or unmix.", "cell": "Number 4 of 6. One cell's values scatter about the glass's.", "atoms_in_the_cell": {"C": 36, "Si": 64}, "structure": {"method": "A learned potential's quench, last relaxed in r²SCAN+rVV10 by our DFT code.", "cubic_cell_side_angstrom": 11.225, "positions_angstrom": {"C": [[5.26, 2.29, 7.31], [4.62, 7.1, 9.36], [3.34, 0.57, 3.91], [2.89, 9.56, 1.6], [0.67, 5.07, 8.33], [5.16, 8.96, 3.55], [9.08, 4.4, 7.52], [6.29, 0.05, 5.08], [1.91, 7.77, 7.82], [8.41, 1.49, 3.12], [9.03, 4.23, 10.57], [8.19, 9.85, 3.24], [8.12, 4.45, 4.01], [6.27, 4.83, 6.19], [7.83, 1.68, 9.07], [5.59, 0.37, 2.08], [2.41, 7.45, 3.96], [7.06, 3.04, 1.22], [3.62, 4.93, 7.54], [5.58, 8.7, 0.52], [7.42, 7.11, 7.67], [7.54, 7.08, 2.27], [5.67, 2.72, 4.1], [2.95, 4.39, 10.42], [6.49, 4.6, 9.21], [5.23, 2.25, 10.58], [7.69, 7.25, 10.53], [8.07, 2.16, 6.01], [7.42, 7.37, 4.97], [5.45, 5.5, 0.57], [5.13, 5.82, 3.61], [10.13, 7.53, 7.36], [3.63, 3.19, 1.9], [2.22, 2.39, 8.3], [2.87, 6.28, 1.16], [4.58, 7.6, 6.26]], "Si": [[4.27, 7.44, 4.34], [3.96, 5.98, 10.79], [7.03, 8.46, 3.5], [7.11, 6.0, 3.69], [6.3, 6.74, 6.29], [9.25, 10.07, 4.88], [1.53, 5.99, 4.92], [3.64, 6.85, 7.72], [8.51, 0.96, 7.43], [6.3, 1.37, 0.66], [9.23, 6.05, 10.77], [5.49, 10.32, 8.38], [0.15, 2.5, 5.47], [2.22, 7.77, 2.06], [2.37, 4.19, 8.68], [6.51, 7.13, 0.75], [10.3, 8.92, 8.83], [2.41, 1.65, 5.22], [11.07, 8.32, 2.46], [10.83, 3.6, 7.72], [7.18, 10.42, 6.58], [0.7, 1.14, 1.77], [0.63, 6.61, 7.11], [5.38, 4.18, 7.7], [1.76, 0.98, 10.88], [0.25, 5.99, 10.0], [4.66, 10.49, 4.66], [1.64, 5.0, 0.42], [4.48, 1.76, 2.96], [4.06, 9.5, 6.62], [8.15, 3.66, 9.09], [7.27, 3.01, 3.1], [1.66, 9.4, 6.76], [9.34, 9.78, 1.67], [6.53, 6.57, 9.2], [1.2, 8.18, 9.58], [4.74, 8.87, 10.14], [8.03, 0.44, 10.58], [4.81, 9.69, 1.84], [2.59, 9.83, 10.91], [3.45, 1.81, 7.2], [2.07, 10.73, 2.92], [9.38, 6.71, 1.9], [10.91, 10.96, 7.72], [7.09, 0.13, 3.32], [3.04, 4.29, 5.79], [5.09, 4.37, 4.78], [9.53, 1.02, 1.57], [9.63, 4.59, 2.84], [4.3, 5.16, 2.0], [3.51, 2.72, 11.18], [8.89, 3.34, 0.88], [6.24, 1.79, 5.68], [8.01, 4.04, 5.94], [8.48, 8.17, 6.34], [1.69, 3.3, 2.11], [0.64, 1.63, 8.85], [9.0, 6.22, 7.93], [9.3, 1.36, 4.79], [5.86, 1.47, 8.94], [0.44, 4.22, 3.86], [8.5, 9.06, 10.59], [6.13, 3.96, 11.02], [1.24, 8.95, 4.4]]}}, "density": {"method": "It's an input.", "g_per_cm3": 2.62}, "pressure": {"method": "The static pressure at that density, in r²SCAN+rVV10 by our DFT code.", "known_error": "It was within 1.5 GPa of VASP's in 19 films. It depends on the quench, and isn't a prediction of a deposited film's stress.", "gpa": -6.3}, "thermal_conductivity": {"method": "Calculated by the harmonic theory of Allen and Feldman, in r²SCAN+rVV10 without spin, by our plane-wave PAW DFT code. That relaxed the cell's atoms again at its volume, to 0.003 eV/Å, and found its force constants by perturbation theory, at 500 eV and the k-point (¼, ¼, ¼). They were interpolated to 4×4×4 wavevectors, with the long-ranged forces of the Born charges. A mode's diffusivity sums its couplings to the others by the heat flux, and we gave that sum's delta function a Gaussian's standard deviation of 1.4 meV, which is four spacings of the lower half of the modes. The modes have Bose–Einstein statistics, and the structure is frozen at every temperature. Anharmonicity, the long free paths of sound waves, any electrons' heat and a film's interfaces are left out.", "known_error": "It failed its check, and can read far too low. For 17 films of silicon nitride, silicon and carbon at room temperature, it gave a median 0.7 of the measured value, and 0.4 to 1.0 for eight in ten. It told them apart no better than one constant does. Hydrogenated silicon came out at a third of the measured value, and a bulk diamond-like carbon at under a tenth. Three carbon films read 0.8 to 1.5 at room temperature, and 0.4 to 0.9 at 100 K.", "cautions": ["Some of these results are doubtful; see the notes after them."], "at_300_k_w_per_m_k": 0.96, "along_x_y_and_z_at_300_k_w_per_m_k": [0.829, 1.0, 1.05], "by_temperature_w_per_m_k": {"100 K": 0.444, "150 K": 0.663, "200 K": 0.806, "250 K": 0.898, "300 K": 0.96, "400 K": 1.03, "500 K": 1.07, "600 K": 1.1}, "notes_on_the_results": {"cautions": ["In this cell, halving or doubling the Gaussian changes the value at 100 K by 19%."]}}, "dielectric_response": {"method": "Perturbation theory in r²SCAN+rVV10 by our DFT code, on a shifted 2×2×2 mesh, with the ions' part from the harmonic modes at Γ. One soft mode can dominate that part in a cell.", "known_error": "These weren't checked against measurements, and defect levels in a quenched cell's gap can inflate them. In 16 cells the electronic constant was a median 7% above that of a method in VASP, and the static one 11%.", "electronic_dielectric_constant": 12.9, "static_dielectric_constant": 17.6, "mean_born_charges_e": {"C": -3.12, "Si": 1.75}}, "run_times": ["r²SCAN+rVV10 relaxation, perturbation theory with a field and Allen–Feldman sums in our DFT code (100 atoms): 678 s on 16 vCPUs (AMD EPYC)."]}